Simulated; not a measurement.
{"formula": "Cs2NaAu3(CN)6", "space_group": "P6_3/mmc", "property": "elastic stiffness", "method": {"name": "r²SCAN, from the stresses under strains of about 1% with the atoms relaxed, at 0 K", "program": "dft", "known_error": "In our tests of r²SCAN on semiconductors and insulators without moments, the bulk modulus was typically 6% from the measured one (167 crystals), and the shear modulus 4%, mostly too high (57)."}, "notes": ["The constants are the independent ones, in Voigt's notation, with x along a and y in the plane of a and b.", "The first three moduli are a polycrystal's, as Hill's means of Reuss's and Voigt's bounds, and they give the sound speeds and the Debye temperature. The hydrostatic bulk modulus is a single crystal's, in the limit of zero pressure. The minimum conductivity is Cahill's estimate of what vibrations alone would carry in the same solid fully disordered, at high temperature, and isn't the crystal's.", "An elastically stable crystal can still have unstable vibrations.", "The values leave out spin–orbit coupling.", "The remaining notes are on the crystal's structure and ground state.", "The gap in r²SCAN is typically 20 to 30% too narrow, by our tests.", "With spin–orbit coupling a gap in r²SCAN is usually too narrow, so it needn't be nearer the real one than the gap without."], "caution": "Some of these results are doubtful; see the notes after them.", "values": {"bulk_modulus_GPa": 16.2, "shear_modulus_GPa": 5.3, "young_modulus_GPa": 14.4, "poisson_ratio": 0.35, "elastically_stable": true, "elastic_constants_GPa": {"C11": 20.9, "C12": 6.3, "C13": 11.2, "C33": 70.2, "C44": 1.5}, "density_g_per_cm3": 4.44, "hydrostatic_bulk_modulus_GPa": 13.5, "bulk_modulus_bounds_GPa": [13.5, 18.8], "shear_modulus_bounds_GPa": [3.0, 7.6], "universal_anisotropy_index": 8.0, "bulk_over_shear_modulus": 3.04, "young_moduli_along_x_y_z_GPa": [18.0, 18.0, 61.0], "linear_compressibilities_along_x_y_z_per_TPa": [35.6, 35.6, 2.89], "longitudinal_sound_speed_km_per_s": 2.29, "transverse_sound_speed_km_per_s": 1.09, "mean_sound_speed_km_per_s": 1.23, "debye_temperature_K": 132, "minimum_lattice_thermal_conductivity_W_per_m_K": 0.32}, "structure": {"cell": {"a": 6.981, "c": 18.354}, "sites": [["Cs", "4f", "1/3", "2/3", 0.0594], ["Na", "2a", 0, 0, 0], ["Au", "6h", 0.8288, 0.6576, 0.25], ["C", "12k", 0.1685, 0.337, 0.6424], ["N", "12k", 0.1644, 0.3288, 0.5792]], "relaxed_in": "r²SCAN", "starting_structure": "a calculated one from the Materials Project"}, "ground_state": {"method": "r²SCAN", "program": "dft", "energy_above_hull_meV_per_atom": 104, "magnetic_order": "none"}, "notes_on_the_results": {"notes": ["The crystal is so anisotropic that its polycrystal's moduli are only a rough guide.", "Its softest strain costs so little that a small error could make it unstable, so the shear modulus, and all that follows from that, is rough.", "The remaining notes are on the crystal's structure and ground state.", "The ground state's band edges weren't searched for again with spin–orbit coupling, so its gap with that may be too wide."]}, "run_times": {"this_property": ["r²SCAN relaxation in a fixed cell for the elastic constants, 5 runs (36 atoms, 50 k-points): from 21 s (3 steps) to 45 s (5 steps) on 16 vCPUs, summing to 2.6 min."]}}